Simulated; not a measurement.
{"formula": "Sc2W3O12", "space_group": "Pbcn", "property": "point defect", "of": {"defect": "interstitial O"}, "method": {"name": "HSE06 supercell at one k-point, with the atoms held where r²SCAN left them after a search in PBEsol, and corrected for its size", "program": "VASP 6.6.1, with our DFT code for the band gap and the permittivities, and pydefect 0.10.1 for the correction", "known_error": "This sort of defect wasn't checked systematically, but donors' levels deeper than 0.1 eV were 0.3 eV from measured ones on average, and anion vacancies' 0.5 eV."}, "notes": ["Charges from +2 to −2 were calculated, in a supercell of 68 atoms whose images lie 9.6 Å apart. There, at one mean-value k-point, away from Γ, VASP relaxed 16 defect structures with PBEsol, and then, with r²SCAN, the best at each charge that the defect held. A relaxation stops, often at its first step in the second functional, once it is predicted to gain under 4 meV more in the first or 8 meV in the second, and that gain is counted. One that runs out of steps may have up to 50 meV left. The size correction (after Kumagai and Oba) uses a static permittivity of 7.2 to 7.7 by axis.", "Only its likeliest places were calculated, so a lower one may have been missed.", "The remaining notes are on the crystal's structure and ground state.", "In a wide-gap oxide of Ti, V, Nb, Ta, Mo or W, the gap in r²SCAN is typically 0 to 15% below the measured edge of absorption, by our tests."], "caution": "Some of these results are doubtful; see the notes after them.", "structure": {"cell": {"a": 13.365, "b": 9.621, "c": 9.718}, "sites": [["Sc", "8d", 0.119, 0.2493, 0.0342], ["W", "4c", 0, 0.9755, 0.25], ["W", "8d", 0.1444, 0.3959, 0.3809], ["O", "8d", 0.0275, 0.3216, 0.4247], ["O", "8d", 0.0604, 0.1301, 0.8742], ["O", "8d", 0.0904, 0.0828, 0.1689], ["O", "8d", 0.1397, 0.4219, 0.9081], ["O", "8d", 0.1692, 0.3634, 0.2044], ["O", "8d", 0.2392, 0.3212, 0.4853]], "relaxed_in": "r²SCAN", "starting_structure": "a measured one from the Crystallography Open Database"}, "values": {"stable_charges": null, "transition_levels": null}, "ground_state": {"method": "r²SCAN", "program": "our DFT code", "energy_above_hull_meV_per_atom": 0, "magnetic_order": "none"}, "notes_on_the_results": {"notes": ["VASP then ran HSE06 on five of the defect's structures and on the perfect cell, with the atoms held. Those are the states that were stable in r²SCAN or might become so, and the hybrid hasn't tested any other charge. The valence-band top is the perfect cell's highest level, moved by r²SCAN's step from its k-point to the true top, and the gap of 5.7 eV is HSE06's by our DFT code. These values leave out spin–orbit coupling, which hardly changes the ground state's gap.", "Its levels in HSE06 aren't settled, since not every run finished soundly.", "Counting from the valence-band top, the study from r²SCAN's energies, in the same gap, has (+1/0) at 0.99 eV; (0/−2) at 3.08 eV.", "These further numbers aren't settled. By HSE06's own states, at +1, 0, −1 and −2, (+1/0) lies 0.94 eV above the valence-band top, and (0/−2) lies 2.48 eV below the conduction-band bottom."]}, "run_times": {"this_property": ["Our DFT code, r²SCAN single point (68 atoms, 8 k-points): 11 s on 16 vCPUs (AMD EPYC).", "Our DFT code, HSE06 single point with band energies (68 atoms, 4 k-points, bands at 3 k-points): 7.9 min on 32 vCPUs (Intel Xeon).", "Our DFT code, r²SCAN single point with band energies (68 atoms, 3×3×3 k-mesh, bands at 4 k-points): 22 s on 16 vCPUs (AMD EPYC).", "Our DFT code, r²SCAN DFPT Γ-point phonons, permittivity and Born charges with their ground state (68 atoms, 8 k-points, further k-points of its own for the field's response): 5.4 min on 16 vCPUs (AMD EPYC).", "pydefect, finite-size charge corrections, 18 runs: 2 to 3 s each on 4 vCPUs, summing to 40 s.", "Its runs, timed or not, include those on the perfect crystal, and the semilocal search for the defect's structures."]}}